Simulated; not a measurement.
{"formula": "BiSn5Se6", "space_group": "C2/m", "property": "relaxed structure and formation energy", "method": {"name": "r²SCAN+rVV10", "program": "dft"}, "notes": ["A learned potential took the relaxation's first steps, and DFT finished it. No distortion of lower symmetry was looked for, except any that an order of spins or orbitals brings, so the crystal may be unstable against one.", "The values with spin–orbit coupling rest on a further run, with no atom moved. All the others leave it out.", "The hull is built from a list of measured and predicted phases of these elements, in the same method. Most of those were relaxed by a learned potential and then loosely by DFT, which in a few left the potential's cell as it was.", "Without spin–orbit coupling, which lowers free atoms of Tl, Pb, Bi and Po, the cohesive energy is too high.", "The states at the Fermi level are averaged over about 0.1 eV.", "A label such as Sn1 counts that element's sites, in the structure's order.", "The formation energy is relative to rhombohedral Bi, grey Sn and trigonal Se.", "Our list of phases has no other structure of this formula, so none was compared."], "structure": {"cell": {"a": 7.133, "b": 12.565, "c": 7.647, "beta": 109.08}, "sites": [["Bi", "2a", 0, 0, 0], ["Sn", "2d", 0, 0.5, 0.5], ["Sn", "4g", 0, 0.333, 0], ["Sn", "4h", 0, 0.1651, 0.5], ["Se", "4i", 0.2464, 0, 0.7453], ["Se", "8j", 0.2477, 0.1659, 0.2487]], "relaxed_in": "r²SCAN+rVV10", "before_relaxation": {"source": "a calculated one from the Alexandria database", "space_group": "C2/m", "cell": {"a": 7.278, "b": 12.726, "c": 7.668, "beta": 109.01}, "sites": [["Bi", "2a", 0, 0, 0], ["Sn", "2d", 0, 0.5, 0.5], ["Sn", "4g", 0, 0.3329, 0], ["Sn", "4h", 0, 0.1652, 0.5], ["Se", "4i", 0.2459, 0, 0.746], ["Se", "8j", 0.2472, 0.1653, 0.248]]}}, "values": {"formation_energy_eV_per_atom": -0.377, "energy_above_hull_meV_per_atom": 83, "cohesive_energy_eV_per_atom": 3.38, "band_gap_eV": 0.0, "states_at_fermi_level_per_eV_per_atom": 0.26, "unenhanced_sommerfeld_coefficient_mJ_per_K2_per_mol_of_atoms": 0.62, "density_g_per_cm3": 6.54, "volume_Å3_per_atom": 26.99, "magnetic_order": "none", "formation_energy_with_spin_orbit_eV_per_atom": -0.368, "band_gap_with_spin_orbit_eV": 0.0, "states_at_fermi_level_with_spin_orbit_per_eV_per_atom": 0.31, "dimensions_of_bonding": 3, "is_polar": false, "nearest_neighbours_Å": {"Sn–Se": 2.96, "Bi–Se": 2.98}, "neighbours": {"Bi": "6 Se (4 at 2.98 and 2 at 3.02 Å) [BiSe₆ octahedron, angles 86 to 94°]", "Sn1": "6 Se at 3.00 Å [SnSe₆ octahedron]", "Sn2": "6 Se (2 at 2.99, 2 at 3.02 and 2 at 3.03 Å) [SnSe₆ octahedron, angles 87 to 93°]", "Sn3": "6 Se (2 at 2.96, 2 at 3.01 and 2 at 3.03 Å) [SnSe₆ octahedron, angles 87 to 93°]", "Se1": "5 Sn (2 at 2.96, 1 at 3.00 and 2 at 3.03 Å) and 1 Bi at 3.02 Å", "Se2": "1 Bi at 2.98 Å and 5 Sn at 2.99 to 3.03 Å"}, "lowest_mixture_of_other_formulas": [{"formula": "SnSe", "space_group": "Pnma", "share_of_atoms": 0.833, "formation_energy_eV_per_atom": -0.478, "structure_is_from": "the Materials Project"}, {"formula": "Bi2Se3", "space_group": "R-3m", "share_of_atoms": 0.139, "formation_energy_eV_per_atom": -0.439, "structure_is_from": "the Materials Project"}, {"formula": "Bi", "share_of_atoms": 0.028}], "energy_above_that_mixture_meV_per_atom": 83}, "notes_on_the_results": {"notes": ["Through its 6 Se, Bi shares edges with 12 Sn, and corners with 6 Sn. Through their 6 Se, Sn1 and Sn3 each share edges with 2 Bi and 10 Sn, and corners with 2 Bi and 4 Sn (Sn–Se–Sn 179°). Through its 6 Se, Sn2 shares edges with 3 Bi and 9 Sn, and corners with 6 Sn (Sn–Se–Sn 179°).", "No moments survive from a start with parallel spins."], "on_the_method": {"known_error": "On compounds with a large volume per atom in our tests, it missed measured formation enthalpies by 0.06 eV per atom and volumes by 1.7% on average. Its competing phases and elements may have used any of our builds. Put on one zero, their energies agreed within 0.13 meV per atom in nine of ten, but about one magnetic run in fifty ended in another state."}}, "run_times": {"relaxation_and_ground_state": ["The learned potential PET-MAD, first guess at the structure, which DFT may not use (12 atoms): 21 s on 4 vCPUs (AMD EPYC).", "r²SCAN+rVV10 single point (12 atoms, 3×3×3 k-mesh, spin-polarised): 19 s on 4 vCPUs (Intel Xeon).", "r²SCAN+rVV10 single point, 3 runs (12 atoms): from 8 s (96 k-points, light settings) to 17 s (294 k-points) on 16 vCPUs (Intel Xeon), summing to 40 s.", "r²SCAN+rVV10 relaxation (12 atoms, 5×5×5 k-mesh, 10 steps): 53 s on 16 vCPUs (Intel Xeon).", "r²SCAN+rVV10 single point with band energies (12 atoms, 180 k-points, bands at 241 k-points): 33 s on 16 vCPUs (Intel Xeon).", "r²SCAN+rVV10 single point with density of states (12 atoms, 4×4×4 k-mesh, 8×8×8 k-mesh for the density of states): 19 s on 16 vCPUs (Intel Xeon).", "r²SCAN+rVV10+SOC single point with density of states (12 atoms, 4×4×4 k-mesh, 8×8×8 k-mesh for the density of states): 71 s on 16 vCPUs (Intel Xeon).", "Together these used 60 vCPU-minutes."]}}